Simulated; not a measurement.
{"formula": "Hf3Ir2CuAl3", "space_group": "P-62m", "property": "plasma frequency and Fermi velocity", "method": {"name": "r²SCAN", "program": "The DFT code and BoltzTraP2 26.3.1", "known_error": "In our tests on 28 metals, its plasma frequencies missed the measured ones by 13% in the median and were mostly too high, most of all in the magnets Fe and FeSn, at 1.7 and 2.6 times the measured."}, "notes": ["BoltzTraP2 interpolated the bands from 294 irreducible k-points. The sums over the Fermi surface are at 300 K, without spin–orbit coupling. The plasma frequency is Drude's, unscreened. All electrons are taken to have one mean free path λ, which isn't calculated. Correlations that make electrons heavier are left out."], "caution": "Some of these results are doubtful; see the notes after them.", "structure": {"cell": {"a": 7.184, "c": 3.362}, "sites": [["Hf", "3f", 0.4001, 0, 0], ["Ir", "2d", "1/3", "2/3", 0.5], ["Cu", "1a", 0, 0, 0], ["Al", "3g", 0.7428, 0, 0.5]], "relaxed_in": "r²SCAN", "starting_structure": "a calculated one from the Open Quantum Materials Database"}, "values": {"plasma_frequency_eV": 3.5, "rms_fermi_velocity_1e5_m_per_s": 6.0, "resistivity_times_mean_free_path_1e-16_ohm_m2": 26.2, "lowest_plasma_frequency_eV": 1.17, "highest_plasma_frequency_eV": 5.83, "resistivity_times_mean_free_path_along_best_axis_1e-16_ohm_m2": 9.91, "resistivity_times_mean_free_path_along_worst_axis_1e-16_ohm_m2": 149}, "ground_state": {"method": "r²SCAN", "program": "dft", "energy_above_hull_meV_per_atom": 11, "magnetic_order": "none"}, "notes_on_the_results": {"notes": ["The plasma frequency is 1.17 eV in the ab plane and 5.83 along c, with a root mean square of 3.50. On their own k-mesh, these sums have 0.22 states per eV and atom at the Fermi level.", "The resistivity times λ is 149 × 10⁻¹⁶ Ω m² in the ab plane and 9.91 along c, with a harmonic mean of 26.2.", "Its free electrons move almost only along one direction. Such a metal often opens a gap by a Peierls distortion, which needs a larger cell or less symmetry than the relaxation allows."]}, "run_times": {"this_property": ["r²SCAN single point with band energies, 2 runs (9 atoms, 432 k-points): 21 s (bands at 64 k-points) and 29 s (bands at 132 k-points) on 4 vCPUs (AMD EPYC).", "r²SCAN single point with band energies, 3 runs (9 atoms, 432 k-points): from 14 s (bands at 294 k-points) to 22 s (bands at 320 k-points) on 16 vCPUs (AMD EPYC), summing to 54 s.", "BoltzTraP2, band interpolation and Boltzmann transport, 3 runs (9 atoms): from 3 s (6 bands, 64 irreducible k-points) to 4 s (6 bands, 294 irreducible k-points) on 4 vCPUs (AMD EPYC), summing to 11 s.", "Together these used 18 vCPU-minutes."]}}